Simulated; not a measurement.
{"formula": "LaAgAu2", "space_group": "Fm-3m", "property": "Mössbauer parameters", "of": {"nucleus": "197Au"}, "method": {"name": "r²SCAN", "program": "dft", "known_error": "In our tests on ten salts, and no alloy, its splittings missed the measured ones by 0.4 mm/s on average, and by as much where they were small."}, "notes": ["The parameters are for atoms at rest. They are calculated with harder PAW data than usual. Velocities are for the γ ray of 77.3 keV.", "The line was fitted to shifts from −1.47 to +2.45 mm/s, so one outside that range may be further off.", "The values leave out spin–orbit coupling."], "structure": {"cell": {"a": 7.126}, "sites": [["La", "4a", 0, 0, 0], ["Ag", "4b", 0.5, 0.5, 0.5], ["Au", "8c", 0.25, 0.25, 0.25]], "relaxed_in": "r²SCAN", "starting_structure": "a calculated one from the Open Quantum Materials Database"}, "values": {"sites": {"Au": {"isomer_shift_mm_per_s": null, "quadrupole_splitting_mm_per_s": 0}}}, "ground_state": {"method": "r²SCAN", "program": "dft", "energy_above_hull_meV_per_atom": 43, "magnetic_order": "none"}, "notes_on_the_results": {"notes": ["At Au the isomer shift comes out as +6.78 mm/s.", "By Löwdin's projections, Au's d orbitals hold 9.66 electrons. These counts move charge from anions to cations, so they compare only between sites with like neighbours, and to about 0.03 electron.", "The isomer shift is against a source in Pt, from the density at the nucleus by a straight line that is fitted to the measured shifts of 12 sites. It misses those by nearly a fifth of their range, so the shift isn't given as a value."]}, "run_times": {"this_property": ["r²SCAN single point with electric field gradients, 2 runs (4 atoms, 800 eV cutoff): 30 s (16×16×16 k-mesh) and 61 s (22×22×22 k-mesh) on 4 vCPUs (AMD EPYC).", "r²SCAN single point (4 atoms, 13×13×13 k-mesh): 10 s on 4 vCPUs (AMD EPYC).", "Together these used 6.7 vCPU-minutes."]}}